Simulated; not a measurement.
{"formula": "AmCl5", "space_group": "P-1", "property": "Bader charges", "method": {"name": "r²SCAN+rVV10, with Bader's analysis of the density", "program": "our DFT code", "known_error": "In our tests on over 100 crystals, our DFT code's and VASP's mean charges of an element differed by 0.01 e in the median, and by about 0.3 e at most, in perchlorates, where our DFT code's match a calculation with all the electrons."}, "notes": ["Sites are numbered by element in the order of the structure's list, and are given only where an element's atoms differ by 0.05 e or more.", "A Bader charge is not an oxidation state: in a salt it's usually smaller, and in an alloy it also counts how the atoms share the space.", "Our own script averages the atoms' charges, and gives any maximum of the density on a bond between two like atoms of a non-metal or metalloid to those atoms.", "The values leave out spin–orbit coupling.", "The remaining notes are on the crystal's structure and ground state.", "Nearly all the compounds of Am from which the hull is built are copies of like elements' compounds, so a missing competing phase is likelier than usual.", "A partly filled 5f shell has several states in r²SCAN, and a calculation can end in one that is up to 0.1 eV per atom above the lowest, with another gap and another ranking of the magnetic orders. In our tests against measurement, r²SCAN bound trivalent americium too weakly, by about 0.8 eV for each Am atom, and tetravalent by 0.4. So it can make americium divalent where it really isn't.", "r²SCAN puts the filled 5f levels of americium too high and the empty ones too low, so the real gap may be much wider than r²SCAN's, as it was by 1.5 to 2 eV in our tests of three dioxides.", "The ground state's two gaps alone don't show whether spin–orbit coupling has inverted the bands.", "With spin–orbit coupling a gap in r²SCAN+rVV10 is usually too narrow, unless the bands are inverted, so it needn't be nearer the real one than the gap without.", "r²SCAN+rVV10 can choose the wrong magnetic order, or give one to a crystal that really has none."], "caution": "The crystal's structure or ground state is in some doubt; see the notes after the results.", "structure": {"cell": {"a": 4.405, "b": 5.453, "c": 6.872, "alpha": 103.03, "beta": 87.44, "gamma": 94.54}, "sites": [["Am", "1a", 0, 0, 0], ["Cl", "1c", 0, 0.5, 0], ["Cl", "2i", 0.1384, 0.3569, 0.4449], ["Cl", "2i", 0.5127, 1.0338, 0.7622]], "relaxed_in": "r²SCAN+rVV10", "starting_structure": "a guess, made by putting other elements into another crystal's structure, with its cell estimated from like compounds, by learned potentials and a fit to DFT's volumes"}, "values": {"mean_charges_e": {"Am": 2.03, "Cl": -0.41}, "charges_of_unlike_sites_e": {"Cl1": -0.68, "Cl2": -0.05, "Cl3": -0.62}, "mean_basin_volumes_Å3": {"Am": 19.7, "Cl": 28.1}}, "ground_state": {"method": "r²SCAN+rVV10", "program": "our DFT code", "energy_above_hull_meV_per_atom": 70, "magnetic_order": "ferromagnetic", "kind_of_order_is_decided_in_this_method": false}, "notes_on_the_results": {"notes": ["The remaining notes are on the crystal's structure and ground state.", "The crystal's relaxation moved far from the starting structure.", "The crystal's strongest bonds, judged by their lengths, formed layers before its relaxation, and now form a three-dimensional network.", "The ground state's moments on americium are the spins alone, without the orbital moments that spin–orbit coupling brings. The real moments on americium, and their order, may be quite different, or they may vanish.", "The magnetic order is undecided, since the lowest states are too close to rank with confidence.", "The gap depends on the order: in r²SCAN+rVV10 and on the same k-points, another state, with opposed spins and no net moment, has a gap that is 0.08 eV wider."]}, "run_times": {"this_property": ["Our DFT code, r²SCAN+rVV10 single point with Bader charges (6 atoms, 280 k-points, spin-polarised): 27 s on 16 vCPUs (AMD EPYC)."]}}